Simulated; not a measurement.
{"formula": "Ni7PtSi8", "space_group": "P-1", "property": "core-level shift in X-ray photoemission", "of": {"line": "Si 2p", "reference": "silicon, in space group 227"}, "method": {"name": "r²SCAN without spin–orbit coupling, with a core electron lifted to the Fermi level on one atom in a supercell of 32 atoms, and the valence electrons relaxed (ΔSCF). Our own script subtracts the reference crystal's result", "program": "VASP 6.6.1, with our DFT code and pydefect 0.10.1 for a charged supercell's images", "known_error": "In our tests on 43 lines of metals it missed the measured shifts by 0.3 eV on average, and Pd's and Pt's in intermetallics were about 0.6 too high."}, "notes": ["The reference is counted from its valence band's top, so the shift is higher than it would be from its Fermi level, by up to its gap. The reference's hole is corrected for its periodic images, and that is subtracted with it.", "The sites of Si are numbered as the structure lists them, and a value without a site is the mean over its atoms.", "A positive shift is a higher binding energy than the reference's. The initial-state part is from the level's depth in the ground state, and the screening part is positive where the hole is screened less well than in the reference. Satellites, vibrations and surfaces are left out.", "The level's depth is from the crystal's own cell, and the screening part from two runs of the supercell with the same settings, with the hole and without. There the hole's atom is a species of its own, and the others may have softer PAW files.", "The reference was calculated at its measured structure."], "structure": {"cell": {"a": 7.656, "b": 7.673, "c": 8.5, "alpha": 114.29, "beta": 114.22, "gamma": 95.03}, "sites": [["Ni", "2i", 0.0292, 0.3394, 0.3762], ["Ni", "2i", 0.1637, 0.9691, 0.6253], ["Ni", "2i", 0.2244, 0.914, 0.1265], ["Ni", "2i", 0.279, 0.5909, 0.8706], ["Ni", "2i", 0.3424, 0.53, 0.3794], ["Ni", "2i", 0.4132, 0.2199, 0.1277], ["Ni", "2i", 0.4682, 0.1573, 0.6195], ["Pt", "2i", 0.0911, 0.2807, 0.8744], ["Si", "2i", 0.066, 0.6376, 0.386], ["Si", "2i", 0.1123, 0.1903, 0.1305], ["Si", "2i", 0.1407, 0.067, 0.3815], ["Si", "2i", 0.2114, 0.6211, 0.1369], ["Si", "2i", 0.3071, 0.8889, 0.8759], ["Si", "2i", 0.3626, 0.4452, 0.6254], ["Si", "2i", 0.4018, 0.3054, 0.8744], ["Si", "2i", 0.4431, 0.8617, 0.6256]], "relaxed_in": "r²SCAN", "starting_structure": "an ordered model of a disordered alloy, made by putting other elements into a structure from the Materials Project or the Crystallography Open Database and relaxing it with the learned potential PET-OMat"}, "values": {"binding_energy_from_the_fermi_level_eV": 99.43, "binding_energy_shift_eV": 0.64, "initial_state_part_eV": 1.02, "screening_part_eV": -0.38, "binding_energy_from_the_fermi_level_by_site_eV": {"Si1": 99.44, "Si2": 99.43, "Si3": 99.38, "Si4": 99.54, "Si5": 99.35, "Si6": 99.35, "Si7": 99.54, "Si8": 99.37}, "binding_energy_shift_by_site_eV": {"Si1": 0.65, "Si2": 0.64, "Si3": 0.59, "Si4": 0.75, "Si5": 0.56, "Si6": 0.56, "Si7": 0.75, "Si8": 0.58}, "initial_state_part_by_site_eV": {"Si1": 1.0, "Si2": 1.04, "Si3": 0.98, "Si4": 1.12, "Si5": 0.96, "Si6": 0.96, "Si7": 1.13, "Si8": 0.95}, "screening_part_by_site_eV": {"Si1": -0.35, "Si2": -0.4, "Si3": -0.39, "Si4": -0.37, "Si5": -0.4, "Si6": -0.4, "Si7": -0.38, "Si8": -0.37}, "counted_from": "the Fermi level", "reference_counted_from": "the valence band's top"}, "ground_state": {"method": "r²SCAN", "program": "our DFT code", "energy_above_hull_meV_per_atom": 6, "magnetic_order": "none"}, "run_times": {"this_property": ["Our DFT code, r²SCAN DFPT permittivity and Born charges with their ground state (2 atoms, 9×9×9 k-mesh, further k-points of its own for the field's response): 3 s on 4 vCPUs (AMD EPYC).", "pydefect, image-charge correction: 2 s on 4 vCPUs (AMD EPYC).", "Its runs, timed or not, include those on its reference."]}}